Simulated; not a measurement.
{"material": "amorphous Ta₃₈Al₃₆Ti₂₆ oxide", "nominal_atomic_percent": {"Al": 11.96, "O": 66.78, "Ta": 12.62, "Ti": 8.64}, "how_its_cells_were_made": "The learned potential PET-MAD-S 1.6 cooled 6 melts of about 98 atoms (starting temperature 3800 to 4400 K) at 83 to 96 K/ps, with its pressure corrected to DFT's, to 45% of their starting temperature, and then to 300 K in a few ps. VASP, in r²SCAN+rVV10 without spin, then relaxed each glass's atoms and volume at 0 K. Springs kept the hot anions from pairing. So fast a quench leaves more disorder than a real glass has, and the composition may really crystallise or unmix.", "cell": "Number 6 of 6. One cell's values scatter about the glass's.", "atoms_in_the_cell": {"Al": 12, "O": 66, "Ta": 12, "Ti": 9}, "structure": {"method": "A learned potential's quench, last relaxed in r²SCAN+rVV10 by our DFT code.", "cubic_cell_side_angstrom": 10.596, "positions_angstrom": {"Al": [[7.12, 4.6, 6.28], [2.88, 4.57, 9.23], [2.4, 4.8, 6.48], [0.05, 9.85, 2.62], [1.28, 0.66, 5.29], [8.53, 1.61, 9.11], [3.57, 0.3, 8.21], [5.65, 2.89, 8.81], [3.62, 7.56, 7.76], [9.88, 5.57, 6.58], [10.19, 3.01, 6.71], [0.93, 4.14, 1.11]], "O": [[4.61, 6.34, 0.76], [9.93, 5.2, 8.35], [2.17, 5.17, 0.15], [10.09, 3.79, 0.02], [1.97, 0.22, 6.88], [9.78, 0.77, 2.77], [8.82, 4.08, 6.23], [1.34, 10.16, 1.49], [9.37, 9.09, 1.24], [9.81, 0.8, 10.15], [10.32, 6.25, 4.92], [4.42, 3.55, 1.79], [6.04, 8.96, 4.11], [4.37, 10.53, 9.8], [5.62, 2.18, 10.41], [5.31, 6.49, 3.59], [6.13, 9.04, 0.8], [10.48, 1.68, 5.64], [4.36, 7.12, 6.18], [1.58, 2.43, 0.83], [7.13, 6.3, 5.57], [1.24, 8.02, 6.44], [10.05, 2.34, 8.32], [6.77, 4.23, 1.68], [0.87, 7.53, 0.66], [9.14, 6.39, 0.01], [3.53, 8.89, 4.52], [2.08, 1.46, 3.94], [6.17, 3.71, 4.89], [6.05, 3.49, 7.18], [2.54, 6.87, 2.77], [8.05, 2.93, 3.32], [2.86, 5.74, 7.89], [0.71, 4.38, 6.39], [4.59, 4.22, 9.46], [9.27, 7.27, 6.9], [6.26, 1.22, 2.22], [0.04, 5.44, 2.15], [5.0, 7.42, 8.85], [1.89, 0.37, 9.32], [2.28, 8.27, 8.76], [1.99, 4.0, 2.67], [6.82, 5.69, 10.34], [8.01, 0.68, 7.71], [3.75, 0.82, 1.52], [4.07, 9.39, 7.32], [8.03, 6.98, 2.5], [6.74, 8.92, 6.64], [4.55, 1.74, 7.84], [4.44, 2.4, 3.89], [3.28, 3.35, 6.14], [0.67, 9.87, 4.39], [7.44, 0.38, 10.17], [2.45, 5.63, 4.93], [1.91, 3.16, 8.82], [5.13, 0.62, 5.6], [8.0, 0.84, 4.98], [7.61, 8.17, 9.26], [10.22, 9.05, 9.1], [7.41, 5.61, 7.91], [7.62, 3.16, 9.25], [3.43, 8.62, 0.66], [8.52, 8.6, 4.74], [10.42, 3.51, 3.97], [10.57, 8.06, 3.15], [9.98, 9.71, 6.57]], "Ta": [[2.97, 2.31, 2.57], [4.88, 2.5, 5.92], [2.6, 6.99, 0.96], [3.71, 7.03, 4.39], [9.78, 7.09, 1.6], [6.22, 2.97, 2.97], [8.71, 4.8, 9.62], [10.36, 8.25, 5.14], [5.74, 0.46, 0.53], [7.04, 7.44, 4.04], [6.06, 7.49, 10.32], [1.01, 9.32, 7.86]], "Ti": [[8.94, 9.73, 10.2], [5.34, 4.62, 0.6], [4.97, 9.44, 5.68], [9.28, 1.85, 4.03], [0.8, 2.05, 9.7], [0.76, 4.91, 3.91], [2.7, 10.29, 0.42], [8.16, 10.26, 6.28], [7.56, 7.37, 7.47]]}}, "density": {"method": "The volume that VASP's r²SCAN+rVV10 gave after the learned potential's quench.", "known_error": "It was 4% from the measured density (root mean square) in 45 oxide glasses and dense films.", "g_per_cm3": 5.56}, "thermal_conductivity": {"method": "Calculated by the harmonic theory of Allen and Feldman, in r²SCAN+rVV10 without spin, by our plane-wave PAW DFT code. That relaxed the cell's atoms again at its volume, to 0.003 eV/Å, and found its force constants by perturbation theory, at 500 eV and Γ. They were interpolated to 4×4×4 wavevectors, with the long-ranged forces of the Born charges. A mode's diffusivity sums its couplings to the others by the heat flux, and we gave that sum's delta function a Gaussian's standard deviation of 1.3 meV, which is four spacings of the lower half of the modes. The modes have Bose–Einstein statistics, and the structure is frozen at every temperature. Anharmonicity, the long free paths of sound waves, any electrons' heat and a film's interfaces are left out.", "known_error": "It usually reads low, and it failed its check on films. For about 55 bulk oxide glasses at room temperature, it gave a median 0.8 of the measured value, and 0.65 to 1.1 for eight in ten. About a quarter of those were measured as diffusivities, which we multiplied by our own heat capacities. For 19 oxide and nitride films the median was 0.8 too, but that range was 0.5 to 1.6, and it predicted the changes between one laboratory's films no better than assuming none. In–Zn and In–Ga–Zn oxides read 0.45 to 0.75, and no oxide of Hf or Zr could be checked. Other temperatures are nearly unchecked, and the cold values can be much lower still, as Si₃N₄'s was at 100 K.", "at_300_k_w_per_m_k": 0.945, "along_x_y_and_z_at_300_k_w_per_m_k": [0.912, 0.964, 0.96], "by_temperature_w_per_m_k": {"100 K": 0.42, "150 K": 0.612, "200 K": 0.757, "250 K": 0.866, "300 K": 0.945, "400 K": 1.05, "500 K": 1.11, "600 K": 1.15}}, "dielectric_response": {"method": "Perturbation theory in r²SCAN+rVV10 by our DFT code, on a shifted 2×2×2 mesh, with the ions' part from the harmonic modes at Γ. One soft mode can dominate that part in a cell.", "known_error": "These weren't themselves checked against measurements. In 356 oxide cells both constants were a median 2% above those of a method in VASP, whose static constant erred by about 25% against measured oxides. That one was 1.6 to 1.8 times too high for five of nine films with much La or Zr, and only 0.4 to 0.6 of the four highest measured constants, those of Nb₂O₅, SrTa₂O₆, LaLuO₃ and a bismuth borate.", "electronic_dielectric_constant": 4.16, "static_dielectric_constant": 19.3, "mean_born_charges_e": {"Al": 3.17, "O": -2.31, "Ta": 5.95, "Ti": 4.79}}, "run_times": ["r²SCAN+rVV10 relaxation, perturbation theory with a field and Allen–Feldman sums in our DFT code (99 atoms): 518 s on 16 vCPUs (AMD EPYC)."]}